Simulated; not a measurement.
{"formula": "SnSeS", "space_group": "P3m1", "property": "phonon spectrum", "method": {"name": "harmonic phonons by finite displacements in r²SCAN+rVV10", "program": "The DFT code for the forces and phonopy 4.13 for the interpolation, with our own scripts for the force constants and sums", "known_error": "In our tests of r²SCAN on insulators without moments, the highest optical frequency at Γ, without any longitudinal shift, was typically 1.3% from the measured one (91 crystals) and the entropy at 298 K 1.2% (62), with nine in ten within about 6 and 4%, but one soft polar mode was 30% too low."}, "notes": ["The force constants are from frozen waves at 8 distinct wavevectors, on a superlattice that is at least 12 Å across.", "The LO–TO splitting is from Born charges and ε∞ found by perturbation theory with r²SCAN.", "The optical frequencies at Γ are without the shift of the longitudinal modes.", "The sums over the modes are given whether or not the crystal survives to each temperature, and leave out anharmonicity and thermal expansion.", "An instability between the calculated wavevectors could be missed, as could a weak one to a uniform strain.", "The Debye temperature is that of a Debye spectrum with the same mean frequency, and can lie far from the usual one, which rests on the sound waves.", "The dispersion's lines are in the reciprocal axes of the conventional cell, and run from Γ up to the wave that doubles the primitive cell. A point with * is interpolated, which is least sure for the lowest branches, and can make a real mode imaginary. At ζ = 0 the longitudinal modes have their shift for that direction.", "The values leave out spin–orbit coupling.", "The remaining notes are on the crystal's structure and ground state.", "The gap in r²SCAN+rVV10 is typically 20 to 30% too narrow, by our tests.", "With spin–orbit coupling a gap in r²SCAN+rVV10 is usually too narrow, so it needn't be nearer the real one than the gap without."], "caution": "Some of these results are doubtful; see the notes after them.", "structure": {"cell": {"a": 3.744, "c": 6.097}, "sites": [["Sn", "1a", 0, 0, 0], ["Se", "1b", "1/3", "2/3", 0.2611], ["S", "1c", "2/3", "1/3", 0.7624]], "relaxed_in": "r²SCAN+rVV10", "starting_structure": "a calculated one from the Materials Project"}, "values": {"has_imaginary_modes": false, "highest_frequency_cm-1": 330, "optical_frequencies_at_gamma_cm-1": [145, 145, 193, 193, 228, 318], "highest_longitudinal_frequency_at_gamma_cm-1": 329, "frequencies_at_zone_boundary_cm-1": {"A": [24, 24, 40, 139, 139, 195, 195, 226, 330], "L": [67, 83, 141, 146, 180, 211, 213, 268, 284], "M": [69, 84, 136, 142, 182, 211, 212, 269, 288]}, "dispersion_cm-1": {"(ζ, 0, 0)": {"ζ = 0": [0, 0, 0, 145, 155, 193, 228, 266, 318], "ζ = 1/8*": [16, 34, 60, 145, 169, 195, 222, 266, 309], "ζ = 1/4": [42, 63, 110, 141, 186, 203, 211, 264, 298], "ζ = 3/8*": [62, 79, 137, 137, 182, 209, 211, 265, 292], "ζ = 1/2": [69, 84, 136, 142, 182, 211, 212, 269, 288]}, "(ζ, ζ, 0)": {"ζ = 0": [0, 0, 0, 145, 155, 193, 228, 266, 318], "ζ = 1/6*": [45, 82, 113, 151, 185, 198, 219, 260, 293], "ζ = 1/4": [63, 109, 130, 161, 181, 197, 233, 260, 283], "ζ = 1/3*": [71, 116, 135, 170, 174, 194, 245, 261, 277], "ζ = 1/2": [69, 84, 136, 142, 182, 211, 212, 269, 288]}, "(0, 0, ζ)": {"ζ = 0": [0, 0, 0, 145, 145, 193, 193, 229, 329], "ζ = 1/8*": [9, 9, 15, 144, 144, 193, 193, 229, 329], "ζ = 1/4*": [17, 17, 28, 142, 142, 194, 194, 228, 329], "ζ = 3/8*": [22, 22, 37, 140, 140, 195, 195, 227, 329], "ζ = 1/2": [24, 24, 40, 139, 139, 195, 195, 226, 330]}}, "density_of_states": {"bin_width_cm-1": 20, "percent_of_modes": [0, 3, 5, 8, 5, 4, 7, 10, 6, 11, 12, 5, 5, 7, 8, 2, 0]}, "mean_frequency_cm-1": 173, "mean_frequency_by_element_cm-1": {"Sn": 134, "Se": 150, "S": 234}, "debye_temperature_of_the_mean_frequency_K": 331, "widest_gap_cm-1": 7, "branch_groups": [{"branches": 8, "range_cm-1": [0, 269], "kinetic_energy_percent": {"Se": 37, "Sn": 35, "S": 27}}, {"branches": 1, "range_cm-1": [276, 330], "kinetic_energy_percent": {"S": 81, "Sn": 17}}], "zero_point_energy_meV_per_atom": 32.1, "vibrational_free_energy_meV_per_atom": {"50 K": 31, "100 K": 27, "200 K": 8, "298 K": -22, "600 K": -156, "1000 K": -394}, "vibrational_entropy_J_per_K_mol_atoms": {"50 K": 4.1, "100 K": 11.7, "200 K": 24.7, "298 K": 33.7, "600 K": 50.5, "1000 K": 63.1}, "isochoric_heat_capacity_J_per_K_mol_atoms": {"50 K": 7.0, "100 K": 15.3, "200 K": 21.6, "298 K": 23.3, "600 K": 24.5, "1000 K": 24.8}, "isochoric_specific_heat_at_298_K_J_per_g_K": 0.305, "mean_on_site_force_constant_N_per_m": {"Sn": 161, "Se": 118, "S": 111}, "rms_displacement_along_one_axis_at_298_K_Å": {"Sn": 0.111, "Se": 0.11, "S": 0.111}, "rms_displacement_along_one_axis_at_0_K_Å": {"Sn": 0.039, "Se": 0.043, "S": 0.052}, "rms_displacement_by_axis_at_298_K_Å": {"Sn": {"c": 0.149, "perpendicular to c": 0.085}, "Se": {"c": 0.13, "perpendicular to c": 0.098}, "S": {"c": 0.13, "perpendicular to c": 0.1}}}, "ground_state": {"method": "r²SCAN+rVV10", "program": "dft", "energy_above_hull_meV_per_atom": 14, "magnetic_order": "none"}, "notes_on_the_results": {"notes": ["The zone's boundary is listed only where a wave doubles the cell. The softest mode there has 55% of its kinetic energy on Sn, 32% on Se and 12% on S, and moves the atoms mostly perpendicular to c.", "The displacements are rough, since they rest on long waves that slide layers, chains or molecules past one another.", "The remaining notes are on the crystal's structure and ground state.", "Another structure of this formula, one from OQMD in space group Pmn2_1, lies 9 meV per atom below the crystal."]}, "run_times": {"this_property": ["r²SCAN+rVV10 single point, 7 runs (3 atoms, 576 k-points): 13 to 16 s each on 4 vCPUs (AMD EPYC), summing to 1.8 min.", "r²SCAN+rVV10 single point, 37 runs: from 5 s (6 atoms, 288 k-points) to 20 s (12 atoms, 144 k-points) on 16 vCPUs (AMD EPYC), summing to 8.0 min.", "r²SCAN DFPT permittivity and Born charges with their ground state (3 atoms, 243 k-points, further k-points of its own for the field's response): 26 s on 4 vCPUs (Intel Xeon).", "phonopy, phonon spectrum and thermal properties from given force constants (3 atoms): 2 s on 4 vCPUs (AMD EPYC).", "phonopy, phonon density of states from given force constants (3 atoms): 2 s on 4 vCPUs (AMD EPYC).", "phonopy, phonon dispersion from given force constants (3 atoms): 2 s on 4 vCPUs (AMD EPYC).", "Together these used 2.3 vCPU-hours."]}}